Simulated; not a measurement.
{"material": "amorphous SiO₂/largely crystalline HfO₂ with an oxide layer of 75% Ge and 25% Ti", "family": "dipole layers between amorphous silica and largely crystalline hafnia", "design": {"dopant": "Ge", "codopant": "Ti", "share": 25}, "added_cations_1e14_per_cm2": {"Ge": 5.44, "Ti": 1.81}, "method": "Learned potentials made this structure. NEP89 quenched the two films, and PET-MAD relaxed them, and then, with every mass set to 25 u, melted the middle of the stack at 5000 K, held it at 3200 K for 4.5 ps, cooled it to 1400 K in 9 ps and then to 100 K, and relaxed it. r²SCAN at 500 eV (PAW, Γ point, dipole correction) then relaxed it for up to 12 steps, towards 0.12 eV/Å. Atoms tagged 0 stayed where the potentials put them, and those tagged 2 moved as one body. The undoped stacks' and crystalline oxides' values were calculated beforehand in the DFT code, with the same PAW files. A threshold shift is the vacuum step of a blank, which is the same stack with a layer of HfO₂, less this stack's.", "check_against_measurements": "This method missed its check: for six elements, differences between mean shifts were 0.32 V off, where 0.25 was allowed and predicting no change gives 0.44. That supports a large change's direction, and not its size. The other quantities are unchecked. No measured shift was compared for Ge. Measured with Ti alone, in other stacks: about +0.25 V for 1 nm of its oxide (Maeng et al., Applied Physics Letters 96, 082905, 2010).", "limits": "There is no silicon channel, gate metal or fixed charge, and the layer was put at the interface by hand. The potentials have no explicit long-range electrostatics. PET-MAD's energies favour large dipoles more than r²SCAN's do, so it probably exaggerates differences between layers. The slab's free faces can set its gap. The melt's height is fixed by an assumed volume for each oxide, which the added thickness mostly repeats.", "note": "This is one small glass. Its step scatters from glass to glass by 0.6 to 1.2 V, depending on the layer, so only the mean of many is a prediction. A state's shares are as the DFT code divides it among the atoms, and another division would give other shares.", "zero_of_the_shifts": "The blank only adds HfO₂ to HfO₂, which should shift nothing, yet its vacuum step lies 0.26 ± 0.05 V from that of the stack with no layer, for an unknown cause. So the zero of these shifts is unsure by about that much, and those from the blank were mostly more negative than the measured ones. This layer's mean shift is negative from the blank and positive from the stack with no layer, so the calculation doesn't show which way it moves a threshold.", "threshold_shift_of_all_cells_V": {"mean": -0.03, "standard_error": 0.064, "cells": 124, "mean_from_the_stack_with_no_layer": 0.237}, "r2SCAN": {"vacuum_step_hafnia_less_silica_eV": -1.248, "slab_gap_eV": 2.994, "highest_filled_state_shares": {"Si": 0.0, "O": 0.95, "Hf": 0.05, "Ge": 0.0, "Ti": 0.0}, "lowest_empty_state_shares": {"Si": 0.0, "O": 0.23, "Hf": 0.06, "Ge": 0.02, "Ti": 0.7}, "threshold_shift_V": -0.669, "largest_force_left_eV_per_angstrom": 0.191, "dopants": {"Ge": {"effective_coordination_number": 3.97, "oxygen_bond_angstrom": 1.743, "share_of_its_oxygens_on_Si": 0.33, "share_of_its_oxygens_on_Hf": 0.44}, "Ti": {"effective_coordination_number": 4.81, "oxygen_bond_angstrom": 1.898, "share_of_its_oxygens_on_Si": 0.18, "share_of_its_oxygens_on_Hf": 0.82}}, "Si_O_Si_bridges": 43, "oxygens_on_one_Si": 10, "O_O_bonds": 0}, "structure_from_the_learned_potentials": {"cell_angstrom": [10.5, 10.5, 29.0], "elements": "Si Si O O Si O Si O O O O O Si O O O Si O O O O Si O O Si O O O O O Si O O O O O O Si O O Si O O O Si O O O O O O Si O Si O O O Si O Si Si O Si Si Si Si Si O Si O Si O O O O Hf O Hf O O Hf O O Hf Hf Hf O Hf Hf O Hf O O O O O O O O Hf Hf O O O Hf Hf O Hf O O O O O Hf O O Hf Hf O O O Hf O O O O O Hf O O O Hf Hf O O O O Hf Hf Hf O O O O O O Ge O O O Ti O Ge O O Ti O O O O Ge Ge O Ge O O O Ge", "tags": "111011001010100101001111001110011000111011100111001000000111101000000110222122221111121121111222212122212212221121122211112111211122212211212121111111111111111111111111", "positions_angstrom": [[4.746, 7.855, 14.528], [9.666, 4.356, 11.432], [9.739, 7.525, 9.902], [8.092, 8.083, 7.704], [0.132, 2.618, 9.045], [7.336, 6.79, 17.527], [3.524, 4.917, 7.729], [3.116, 3.634, 6.785], [1.699, 8.918, 9.42], [4.098, 6.416, 5.237], [4.101, 2.924, 11.171], [0.769, 2.7, 5.808], [0.613, 8.244, 10.42], [2.774, 8.664, 6.207], [2.64, 6.227, 7.37], [7.554, 1.81, 9.749], [5.498, 5.743, 5.87], [0.015, 3.845, 10.134], [1.29, 6.825, 5.282], [4.812, 10.078, 5.801], [4.154, 8.327, 10.368], [4.425, 4.375, 10.482], [1.197, 7.923, 16.315], [3.256, 0.368, 10.578], [6.309, 0.128, 5.996], [5.06, 5.32, 7.376], [4.9, 7.706, 12.894], [4.22, 5.721, 11.381], [3.372, 4.539, 9.269], [6.863, 2.955, 7.439], [2.055, 2.389, 6.764], [5.047, 1.856, 9.046], [1.587, 7.204, 11.213], [10.346, 6.828, 7.623], [1.585, 2.335, 8.323], [8.13, 5.674, 8.717], [10.462, 9.449, 11.247], [7.14, 1.389, 11.282], [5.701, 0.642, 11.232], [6.619, 6.899, 5.813], [9.983, 0.474, 11.273], [10.267, 1.265, 9.886], [6.394, 6.903, 10.632], [3.594, 10.123, 8.236], [2.75, 7.057, 5.976], [8.219, 5.018, 11.14], [5.964, 4.435, 9.927], [6.792, 2.626, 12.27], [6.418, 1.572, 5.236], [9.166, 7.465, 5.382], [8.406, 0.479, 11.724], [3.431, 10.082, 6.63], [10.021, 4.987, 5.871], [7.791, 7.989, 6.096], [2.642, 0.963, 6.266], [6.151, 4.342, 5.262], [6.517, 0.387, 7.581], [4.913, 7.212, 11.323], [8.83, 1.912, 14.574], [3.204, 9.489, 9.678], [4.462, 1.457, 10.517], [9.66, 3.036, 7.791], [7.145, 5.534, 10.066], [9.029, 7.041, 8.543], [10.364, 6.546, 6.012], [6.956, 3.012, 5.806], [6.589, 1.735, 8.466], [8.534, 3.008, 5.409], [9.867, 3.431, 6.217], [10.422, 5.415, 12.355], [3.055, 5.262, 15.056], [7.341, 9.453, 5.543], [6.009, 7.466, 23.758], [8.402, 9.215, 21.75], [3.202, 0.466, 23.705], [8.314, 5.487, 16.195], [5.68, 2.216, 21.946], [9.818, 0.462, 22.236], [6.009, 0.467, 23.758], [3.152, 9.217, 21.748], [0.128, 7.528, 18.355], [9.528, 3.87, 16.43], [1.244, 8.926, 19.176], [3.168, 2.256, 19.379], [0.77, 4.338, 17.666], [7.153, 9.215, 23.335], [9.521, 9.135, 17.716], [8.507, 2.39, 19.7], [4.567, 7.466, 22.231], [7.801, 4.844, 14.349], [3.104, 9.464, 19.686], [10.107, 9.991, 14.872], [9.647, 5.771, 17.909], [5.68, 5.715, 21.946], [3.151, 2.217, 21.749], [0.76, 0.463, 23.761], [3.151, 5.719, 21.749], [4.532, 2.737, 17.649], [8.45, 3.967, 23.71], [8.27, 5.875, 19.672], [1.905, 5.713, 23.336], [6.009, 3.967, 23.759], [0.43, 9.215, 21.948], [6.121, 8.234, 15.259], [7.154, 5.715, 23.336], [1.905, 2.214, 23.336], [9.322, 3.164, 12.449], [7.154, 2.215, 23.336], [0.759, 3.964, 23.764], [3.2, 3.966, 23.704], [6.775, 7.09, 20.052], [4.762, 5.556, 18.286], [8.401, 2.217, 21.751], [5.647, 7.471, 18.554], [3.667, 8.674, 17.79], [3.201, 7.466, 23.707], [9.817, 7.464, 22.236], [4.568, 3.967, 22.232], [4.306, 0.541, 20.017], [9.624, 4.015, 19.998], [6.331, 9.208, 18.034], [3.211, 5.546, 19.629], [0.429, 5.714, 21.949], [9.614, 1.842, 17.949], [4.033, 7.529, 20.036], [9.711, 7.262, 20.083], [0.429, 2.214, 21.951], [7.565, 8.92, 16.589], [4.421, 3.821, 20.071], [7.782, 0.296, 16.298], [0.761, 7.464, 23.761], [1.906, 9.213, 23.335], [9.817, 3.964, 22.237], [1.058, 2.017, 14.882], [8.45, 7.466, 23.71], [8.45, 0.464, 23.708], [7.006, 2.137, 18.389], [8.022, 2.194, 16.585], [4.569, 0.467, 22.233], [0.11, 0.183, 18.565], [5.68, 9.217, 21.945], [9.532, 0.606, 20.134], [8.401, 5.718, 21.751], [7.093, 4.164, 19.822], [3.786, 1.291, 15.502], [1.882, 4.981, 16.151], [10.464, 8.302, 15.039], [4.042, 6.554, 15.281], [6.408, 2.459, 15.215], [1.852, 0.731, 19.508], [5.876, 3.888, 18.502], [6.913, 4.257, 17.015], [10.303, 1.076, 14.134], [1.943, 3.909, 19.415], [0.727, 7.82, 13.596], [7.879, 3.228, 13.585], [4.031, 3.978, 15.009], [1.87, 2.469, 17.49], [1.747, 10.407, 16.73], [0.353, 1.062, 12.506], [2.166, 1.502, 16.082], [2.703, 8.922, 16.379], [3.539, 8.981, 14.859], [4.817, 2.679, 15.839], [1.666, 6.17, 18.5], [2.403, 5.476, 13.576], [9.035, 7.455, 15.558], [1.246, 6.415, 12.717]]}, "structure_after_r2SCAN": {"cell_angstrom": [10.5, 10.5, 29.0], "elements": "Si Si O O Si O Si O O O O O Si O O O Si O O O O Si O O Si O O O O O Si O O O O O O Si O O Si O O O Si O O O O O O Si O Si O O O Si O Si Si O Si Si Si Si Si O Si O Si O O O O Hf O Hf O O Hf O O Hf Hf Hf O Hf Hf O Hf O O O O O O O O Hf Hf O O O Hf Hf O Hf O O O O O Hf O O Hf Hf O O O Hf O O O O O Hf O O O Hf Hf O O O O Hf Hf Hf O O O O O O Ge O O O Ti O Ge O O Ti O O O O Ge Ge O Ge O O O Ge", "tags": "111011001010100101001111001110011000111011100111001000000111101000000110222122221111121121111222212122212212221121122211112111211122212211212121111111111111111111111111", "positions_angstrom": [[5.037, 8.054, 14.39], [9.798, 4.367, 11.432], [9.74, 7.58, 9.883], [8.092, 8.083, 7.704], [0.136, 2.608, 9.036], [7.42, 6.927, 16.916], [3.524, 4.917, 7.729], [3.116, 3.634, 6.785], [1.714, 8.955, 9.479], [4.098, 6.416, 5.237], [4.175, 2.967, 11.203], [0.769, 2.7, 5.808], [0.627, 8.235, 10.447], [2.774, 8.664, 6.207], [2.64, 6.227, 7.37], [7.549, 1.826, 9.763], [5.498, 5.743, 5.87], [0.081, 3.856, 10.095], [1.29, 6.825, 5.282], [4.812, 10.078, 5.801], [4.214, 8.37, 10.304], [4.513, 4.407, 10.495], [1.617, 7.995, 16.333], [3.291, 0.402, 10.593], [6.309, 0.128, 5.996], [5.06, 5.32, 7.376], [5.068, 7.842, 12.771], [4.3, 5.804, 11.322], [3.458, 4.534, 9.274], [6.863, 2.955, 7.439], [2.055, 2.389, 6.764], [5.056, 1.871, 9.06], [1.572, 7.108, 11.151], [10.346, 6.828, 7.623], [1.585, 2.335, 8.323], [8.13, 5.674, 8.717], [10.507, 9.432, 11.325], [7.191, 1.409, 11.318], [5.741, 0.677, 11.257], [6.619, 6.899, 5.813], [10.029, 0.469, 11.259], [10.267, 1.237, 9.848], [6.493, 6.951, 10.587], [3.594, 10.123, 8.236], [2.75, 7.057, 5.976], [8.424, 5.197, 11.167], [6.086, 4.437, 10.039], [6.874, 2.581, 12.397], [6.418, 1.572, 5.236], [9.166, 7.465, 5.382], [8.46, 0.48, 11.729], [3.431, 10.082, 6.63], [10.021, 4.987, 5.871], [7.791, 7.989, 6.096], [2.642, 0.963, 6.266], [6.151, 4.342, 5.262], [6.517, 0.387, 7.581], [5.013, 7.284, 11.239], [9.297, 2.04, 14.6], [3.221, 9.53, 9.687], [4.502, 1.489, 10.548], [9.66, 3.036, 7.791], [7.252, 5.561, 10.118], [9.029, 7.041, 8.543], [10.364, 6.546, 6.012], [6.956, 3.012, 5.806], [6.589, 1.735, 8.466], [8.534, 3.008, 5.409], [9.867, 3.431, 6.217], [10.732, 5.181, 12.462], [3.491, 5.382, 15.002], [7.341, 9.453, 5.543], [6.556, 7.488, 23.815], [8.948, 9.237, 21.808], [3.748, 0.487, 23.763], [8.736, 5.587, 16.132], [6.227, 2.238, 22.004], [10.365, 0.484, 22.293], [6.556, 0.488, 23.816], [3.699, 9.238, 21.806], [0.594, 7.592, 18.425], [10.067, 3.975, 16.457], [1.742, 8.976, 19.247], [3.717, 2.287, 19.426], [1.275, 4.406, 17.616], [7.7, 9.237, 23.393], [10.022, 9.175, 17.744], [9.023, 2.364, 19.755], [5.114, 7.487, 22.289], [8.17, 4.811, 14.369], [3.627, 9.483, 19.721], [10.547, 10.027, 14.776], [9.96, 5.93, 17.933], [6.227, 5.737, 22.003], [3.698, 2.238, 21.806], [1.306, 0.484, 23.819], [3.698, 5.74, 21.806], [5.039, 2.774, 17.712], [8.996, 3.988, 23.767], [8.908, 5.754, 19.783], [2.452, 5.734, 23.394], [6.556, 3.988, 23.817], [0.977, 9.236, 22.006], [6.429, 8.608, 14.966], [7.701, 5.736, 23.394], [2.451, 2.235, 23.394], [9.328, 3.113, 12.297], [7.701, 2.236, 23.394], [1.306, 3.985, 23.822], [3.747, 3.987, 23.762], [7.371, 6.941, 19.715], [5.2, 5.532, 18.288], [8.948, 2.238, 21.809], [6.104, 7.458, 18.377], [4.093, 8.723, 17.767], [3.748, 7.488, 23.765], [10.364, 7.485, 22.294], [5.115, 3.988, 22.289], [4.826, 0.557, 20.087], [10.181, 3.987, 20.037], [6.761, 9.241, 17.907], [3.709, 5.578, 19.653], [0.976, 5.735, 22.007], [10.111, 1.883, 17.993], [4.585, 7.56, 20.034], [10.256, 7.255, 20.174], [0.976, 2.236, 22.009], [7.877, 9.001, 16.361], [4.96, 3.864, 20.141], [8.316, 0.39, 16.306], [1.308, 7.485, 23.818], [2.453, 9.234, 23.393], [10.364, 3.985, 22.294], [1.583, 1.977, 14.67], [8.997, 7.488, 23.768], [8.997, 0.486, 23.766], [7.507, 2.152, 18.445], [8.551, 2.273, 16.64], [5.116, 0.489, 22.291], [0.602, 0.2, 18.561], [6.226, 9.238, 22.003], [10.099, 0.626, 20.185], [8.948, 5.739, 21.809], [7.631, 4.094, 19.964], [4.254, 1.386, 15.507], [2.325, 5.158, 16.11], [10.917, 8.353, 15.029], [4.464, 6.7, 15.17], [6.855, 2.555, 15.335], [2.418, 0.782, 19.389], [6.422, 3.888, 18.61], [7.494, 4.33, 17.179], [10.695, 1.126, 14.073], [2.498, 3.918, 19.391], [1.128, 7.736, 13.61], [8.079, 3.173, 13.639], [4.501, 4.112, 15.064], [2.329, 2.622, 17.338], [2.159, 10.507, 16.706], [0.484, 1.135, 12.388], [2.597, 1.575, 15.992], [3.101, 9.011, 16.381], [3.815, 9.116, 14.805], [5.24, 2.78, 15.904], [2.113, 6.193, 18.546], [2.782, 5.493, 13.531], [9.457, 7.543, 15.491], [1.499, 6.31, 12.694]]}, "run_times": ["melt and quench of 2 cells with the learned potential PET-MAD, 64 runs (168 atoms): 2,478 to 6,967 s each on 4 vCPUs (AMD EPYC, Intel Xeon).", "r²SCAN relaxation, 127 runs (168 atoms): 91 to 1,007 s each on 16 vCPUs (AMD EPYC, Intel Xeon).", "HSE06 single point, 4 runs (168 atoms): 656 to 1,028 s each on 16 vCPUs (AMD EPYC, Intel Xeon)."]}